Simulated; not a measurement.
{"formula": "Gd2CCl", "space_group": "R-3m", "property": "optical response and colour of a metal", "method": {"name": "r²SCAN", "program": "dft", "known_error": "In our tests on 21 metals, its reflectance near 633 nm missed the measured one by 4 percentage points in the median, but by 19 to 28 in copper, TiN and AuAl₂, and in an earlier test by 38 in VN."}, "notes": ["The spectrum is that of independent particles, without local fields or spin–orbit coupling. The free electrons' damping isn't calculated, but taken as 0.1 eV. The transitions between bands are smeared by 0.1 eV, and their lifetimes, which would smooth peaks and dips, are left out.", "A reflectance is a flat surface's at normal incidence, and the colour is that of its mirror reflection in daylight. They and ε are means over polarisations. The film is free-standing and has that mean ε, and the sunlight is AM1.5G. The sphere is far smaller than the wavelength, and a value for a range is a mean over photon energy. The dip is the lowest clear local minimum from 390 to 750 nm, and its place is only rough.", "These are the figures of the magnetic order that is given, and can change much with that order. The plasma energy and colour can be far off if the moments are false. r²SCAN misplaces the f levels of Gd, so the transitions from or to them are unreliable.", "The lowest plasmon is taken as the first energy at which ε₁ rises through zero with an ε₂ under 2, or under 5 if that zero is sharp. The strongest peak of energy loss can lie far higher. Over 8 eV ε₁ often grazes zero, so the plasmon can be many eV wide, and another zero could have counted. Its energy hasn't been tested against measurement.", "The remaining notes are on the crystal's structure and ground state.", "r²SCAN can choose the wrong magnetic order in a metal."], "caution": "The crystal's structure or ground state is in some doubt; see the notes after the results.", "values": {"unscreened_plasma_energy_of_free_electrons_eV": 3.05, "least_unscreened_plasma_energy_over_polarisations_eV": 1.99, "polarisation_of_plasmon_and_onset": "across c", "lowest_plasmon_eV": 12.7, "interband_onset_eV": null, "reflectance_percent": {"450 nm": 27, "550 nm": 22, "633 nm": 22, "650 nm": 21}, "permittivity_at_633_nm": {"ε1": 5.8, "ε2": 3.4}, "dip_in_reflectance": {"wavelength_nm": 700, "reflectance_percent": 18}, "interband_ε2": {"0.5 eV": 11, "0.75 eV": 17, "1 eV": 12, "1.25 eV": 4.4, "1.5 eV": 2.2, "2 eV": 3.5, "3 eV": 6.6, "5 eV": 5.6}, "colour_CIELAB": {"L*": 55, "a*": 3, "b*": -6, "C*": 7}, "sunlight_absorbed_by_an_opaque_piece_percent": 65, "daylight_through_a_10_nm_film_percent": 65, "width_of_hyperbolic_range_eV": 0.4, "absorption_of_a_small_sphere_in_water_um2_per_um3": {"400 to 700 nm": 11, "700 to 1350 nm": 14}, "mean_interband_ε2_from_800_to_2500_nm": 9.6}, "structure": {"cell": {"a": 3.698, "c": 20.541}, "sites": [["Gd", "6c", 0, 0, 0.2705], ["C", "3a", 0, 0, 0], ["Cl", "3b", 0, 0, 0.5]], "relaxed_in": "r²SCAN", "starting_structure": "a calculated one from the Materials Project"}, "ground_state": {"method": "r²SCAN", "program": "dft", "energy_above_hull_meV_per_atom": 0, "magnetic_order": "ferromagnetic", "kind_of_order_is_decided_in_this_method": false}, "notes_on_the_results": {"notes": ["The free electrons' plasma energy is 3.05 eV (3.5 across c and 2.0 along c). The plasmon is given for light polarised across c, where the crystal conducts best. That polarisation's ε₁ first rises through zero at 1.65 eV, but with an ε₂ of 2.6 that is too damped to count as a plasmon. With such a loss a zero counts only if its width is under a fifth of its energy, and this one's width is 0.36 eV. The lowest zero that is sharp, or has little loss, is the plasmon at 12.70 eV. By axis, the lowest plasmons are: none under 8 eV (a zero at 1.65 eV is too damped) across c and 0.60 eV along c.", "Up to 8 eV, the mean ε₂ of the transitions between bands has local peaks of 18 at 0.8 eV, 7.3 at 3.2 eV and 6.9 at 4.4 eV. For light polarised across c, the ε₂ of the transitions between bands is already over 1 at 0.3 eV, the lowest energy that is looked at, so no onset is given. A clear window, in which it stays under 1 just above the plasmon, is looked for only where the plasmon lies under 5 eV.", "At 633 nm, by axis, ε is 3.3 + 3.6i across c and 11 + 2.9i along c. Depending on the polarisation, it reflects 19% across c and 30% along c, a contrast of 11 points.", "Between 0.5 and 5 eV, a small sphere of it in water absorbs with its most prominent peak at 1.48 eV, where its cross-section for each volume is 33 μm² per μm³ and ε is −2.9 + 3.2i for the polarisation that absorbs most. By 5 eV that cross-section has risen further, to 45. The sphere's plasmon needs ε₁ near −3.5 and a small ε₂.", "From 1.06 eV to 1.46 eV the crystal is hyperbolic: ε₁ is negative for one polarisation and positive for another, and in both larger in size than ε₂. The loss matters least at 1.28 eV, where ε is −7.7 + 5.5i across c and 6.6 + 2.1i along c. Its lower end is set by the negative ε₁, and just beyond it ε is −14 + 15i across c. Its upper end is set by the negative ε₁, and just beyond it ε is −3.1 + 3.2i across c.", "The remaining notes are on the crystal's structure and ground state.", "The magnetic order is undecided, since the lowest states are too close to rank with confidence."]}, "run_times": {"this_property": ["r²SCAN single point with independent-particle optics (4 atoms, 3,136 k-points, 48 empty bands, spin-polarised): 4.4 min on 16 vCPUs (AMD EPYC)."]}}